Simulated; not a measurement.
{"formula": "Co2Si", "space_group": "Pnma", "property": "surface energy and work function", "of": {"face": "(0 0 1)", "termination": "Co, with Si at 0.28 Å beneath it as cut"}, "method": {"name": "r²SCAN on a slab", "program": "dft", "known_error": "In our r²SCAN tests on four faces of Fe and Ni, work functions were 0.25 to 1.0 eV too low, and Fe's mean surface energy matched measurement; other magnets' are untested."}, "notes": ["The slab was started in the crystal's magnetic order, and no other was tried at the face.", "The surface stress is rough: in our test on one face of a metal, it went from 0.8 to 1.9 N/m with the mesh and the thickness.", "The moments are sizes, for each element's outermost atoms, however deep those lie. Each is within a sphere whose radius is about 0.4 of its atom's shortest bond, so a change in that bond at the face changes the value by that alone.", "The cut breaks 33.4 Co–Co (2.48 to 2.65 Å) and 33.4 Co–Si (2.27 to 2.40 Å) bonds per nm², for the two new faces together.", "The slab is bare and stoichiometric. A learned potential (PET-OMat) chose its cut and starting positions, from which r²SCAN relaxed it. A reconstruction may have been missed, and no other thickness was tried.", "The remaining notes are on the crystal's structure and ground state.", "r²SCAN puts the magnetic metals Cr, Fe and Co too low in energy beside many of their compounds, so one that has been made can seem unstable, most of all where that element is among its competing phases.", "r²SCAN can give a metal moments that are too large, or that the real one lacks, and can choose the wrong order."], "caution": "The crystal's structure or ground state is in some doubt; see the notes after the results.", "values": {"surface_energy_J_per_m2": 2.21, "work_function_eV": 4.61, "tensile_surface_stress_averaged_over_directions_N_per_m": 3.0, "outer_atoms_move_out_from_slab_middle_A": {"Co": -0.12}, "moment_within_spheres_of_topmost_atoms_μB": {"Co": 1.6}, "their_moment_within_spheres_in_the_crystal_μB": {"Co": 0.67}}, "structure": {"cell": {"a": 4.853, "b": 3.705, "c": 6.966}, "sites": [["Co", "4c", 0.0353, 0.25, 0.2211], ["Co", "4c", 0.1727, 0.25, 0.5633], ["Si", "4c", 0.2009, 0.25, 0.8961]], "relaxed_in": "r²SCAN", "starting_structure": "a measured one from the Crystallography Open Database", "slab": {"atoms": 24, "thickness_A": 13.9, "surface_cell": {"a": 3.71, "b": 4.85, "gamma": 90.0}}}, "ground_state": {"method": "r²SCAN", "program": "dft", "energy_above_hull_meV_per_atom": 4, "magnetic_order": "ferromagnetic"}, "notes_on_the_results": {"notes": ["The remaining notes are on the crystal's structure and ground state.", "Learned potentials relaxed some other structures of this formula and put them higher, and DFT didn't calculate them, so one may still be lower."]}, "run_times": {"this_property": ["The learned potential PET-OMat, first guess at the structure, which DFT may not use (12 atoms): 10 s on 4 vCPUs (Intel Xeon).", "The learned potential PET-OMat, screening and relaxations of candidate slabs, 3 runs (at most 96 atoms): from 46 s (1 face) to 2.2 min (14 faces) on 16 vCPUs (AMD EPYC), summing to 3.9 min.", "r²SCAN relaxation in a fixed cell, 3 runs (spin-polarised, cell with vacuum): from 5.2 min (24 atoms, 80 k-points, 6 steps) to 98 min (72 atoms, 24 k-points, 10 steps) on 16 vCPUs (AMD EPYC), summing to 1.9 h.", "r²SCAN single point, 6 runs (spin-polarised): from 2.0 min (12 atoms, 1,680 k-points) to 28 min (72 atoms, 60 k-points, cell with vacuum) on 16 vCPUs, summing to 49 min.", "Together these used 45 vCPU-hours.", "These runs were for 3 cuts of its faces together."]}}